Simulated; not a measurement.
{"formula": "TlSbP2Se6", "space_group": "P2_1", "property": "dielectric response", "method": {"name": "r²SCAN perturbation theory for the field, and r²SCAN+rVV10 finite displacements for the vibrations, at 0 K", "program": "dft", "known_error": "In our tests against measurements, in r²SCAN, electronic permittivities of main-group and closed-shell compounds were typically 4% too high (65 crystals), and static ones under 20 were 4% off (85, mostly measured at room temperature)."}, "notes": ["The indices and the reflectance, at normal incidence, hold well below the gap and above the vibrations, and the polarisability is by Clausius and Mossotti's relation. A single permittivity is a mean over directions, and the single index and the reflectance follow from the mean electronic permittivity. The principal indices are listed lowest first, and the birefringence is their spread.", "Tensors have x along a and y in the plane of a and b, and a Born tensor is that of the atom at its site's listed position, with a row for each direction of the field. An element's sites are numbered in the structure's order.", "The listed frequencies are harmonic, at Γ and transverse, with each degenerate set given once. Stability away from Γ wasn't calculated.", "The static permittivity is for a cell that keeps its shape, so it leaves out any part from a piezoelectric strain.", "The values leave out spin–orbit coupling.", "The remaining notes are on the crystal's structure and ground state.", "The gap in r²SCAN+rVV10 is typically 20 to 30% too narrow, by our tests."], "structure": {"cell": {"a": 6.867, "b": 7.917, "c": 9.946, "beta": 90.57}, "sites": [["Tl", "2a", 0.1873, 0, 0.0028], ["Sb", "2a", 0.3176, 0.7172, 0.4847], ["P", "2a", 0.1943, 0.2945, 0.3213], ["P", "2a", 0.3017, 0.5068, 0.1902], ["Se", "2a", 0.0768, 0.7011, 0.7634], ["Se", "2a", 0.086, 0.7041, 0.2254], ["Se", "2a", 0.1533, 0.4147, 0.5238], ["Se", "2a", 0.3394, 0.4115, 0.9924], ["Se", "2a", 0.4214, 0.0967, 0.3208], ["Se", "2a", 0.4315, 0.0873, 0.6967]], "relaxed_in": "r²SCAN+rVV10", "starting_structure": "a calculated one from the Materials Project"}, "values": {"static_permittivity": 19.5, "electronic_permittivity": 8.57, "ionic_permittivity": 11.0, "refractive_index": 2.93, "principal_refractive_indices": [2.852, 2.879, 3.05], "birefringence": 0.198, "reflectance_below_the_gap": 0.241, "electronic_polarisability_Å3_per_formula_unit": 46.2, "static_permittivity_tensor": [[19.3, 0, 3.7], [0, 14.2, 0], [3.7, 0, 25.1]], "electronic_permittivity_tensor": [[8.4, 0, 0.32], [0, 8.13, 0], [0.32, 0, 9.19]], "born_charges_e": [{"site": "Tl", "mean": 2.32, "tensor": [[2.2, -0.11, 0.35], [0.1, 2.08, 0.01], [0.04, 0.37, 2.69]]}, {"site": "Sb", "mean": 4.2, "tensor": [[4.07, -0.19, 0.55], [-0.04, 3.61, 0.77], [0.44, 0.28, 4.93]]}, {"site": "P1", "mean": 1.8, "tensor": [[2.87, -0.58, 1.1], [-0.42, 2.18, 1.29], [0.76, -0.56, 0.34]]}, {"site": "P2", "mean": 1.81, "tensor": [[0.57, -0.26, -0.14], [-0.49, 1.59, 0.58], [0.19, 0.96, 3.27]]}, {"site": "Se1", "mean": -1.99, "tensor": [[-2.44, 0.16, 0.33], [0.51, -1.42, -0.35], [0.39, -0.39, -2.12]]}, {"site": "Se2", "mean": -1.89, "tensor": [[-1.41, 0.25, -1.18], [0.64, -1.93, 0.04], [-0.83, 0.05, -2.33]]}, {"site": "Se3", "mean": -1.22, "tensor": [[-0.96, -0.82, -0.57], [-0.64, -1.87, -0.07], [-0.18, 0.34, -0.82]]}, {"site": "Se4", "mean": -1.69, "tensor": [[-1.47, -0.1, 0.17], [-0.07, -1.14, -0.51], [0.28, -0.65, -2.45]]}, {"site": "Se5", "mean": -1.91, "tensor": [[-2.18, 0.28, -1.02], [0.85, -2.01, 0.06], [-1.23, -0.04, -1.56]]}, {"site": "Se6", "mean": -1.44, "tensor": [[-1.26, -0.47, 0.41], [-0.13, -1.09, 0.31], [0.14, 0.49, -1.96]]}], "infrared_active_frequencies_cm-1": [32, 34, 35, 37, 39, 46, 46, 51, 52, 54, 59, 62, 63, 64, 69, 75, 79, 82, 82, 89, 91, 92, 95, 100, 101, 106, 108, 108, 118, 120, 129, 138, 141, 143, 146, 155, 158, 165, 168, 177, 178, 195, 196, 217, 217, 291, 291, 410, 420, 427, 428, 436, 439, 460, 462, 506, 507], "permittivity_that_each_adds": [0.27, 0.33, 0.01, 0.34, 0.64, 0.0, 1.85, 1.22, 0.09, 0.76, 0.09, 0.28, 0.69, 0.14, 0.11, 0.0, 0.17, 1.16, 0.14, 0.15, 0.05, 0.12, 0.08, 0.03, 0.14, 0.54, 0.05, 0.01, 0.12, 0.0, 0.05, 0.21, 0.0, 0.01, 0.02, 0.0, 0.12, 0.04, 0.21, 0.03, 0.12, 0.0, 0.14, 0.01, 0.0, 0.03, 0.05, 0.08, 0.0, 0.01, 0.06, 0.05, 0.0, 0.0, 0.04, 0.09, 0.02], "other_optical_frequencies_cm-1": [], "highest_polar_longitudinal_frequency_cm-1": 514}, "ground_state": {"method": "r²SCAN+rVV10", "program": "dft", "energy_above_hull_meV_per_atom": 0, "magnetic_order": "none"}, "notes_on_the_results": {"notes": ["Of the 11.0 that the ions add to the mean permittivity, 1.85 comes from the vibration at 46 cm⁻¹ (kinetic energy 51% Tl and 39% Se), 1.22 from that at 51 cm⁻¹ (56% Se, 24% Sb and 16% Tl) and 1.16 from that at 82 cm⁻¹ (49% Sb and 46% Se). The lowest vibration that adds 0.1 or more is at 32 cm⁻¹ (61% Tl, 27% Se and 11% Sb), and adds 0.27. The polar vibrations' mean frequency, weighted by what each adds and taken over inverse squares, is 55 cm⁻¹.", "The lowest optical vibration's kinetic energy is 61% Tl, 27% Se and 11% Sb, and the highest one's 84% P and 16% Se."]}, "run_times": {"this_property": ["r²SCAN+rVV10 finite-difference Γ-point phonons with their ground state (20 atoms, 36 k-points): 5.2 min on 16 vCPUs (AMD EPYC).", "r²SCAN DFPT permittivity and Born charges with their ground state (20 atoms, 36 k-points, further k-points of its own for the field's response): 72 s on 16 vCPUs (AMD EPYC).", "Together these used 1.7 vCPU-hours."]}}